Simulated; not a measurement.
{"formula": "KLaTiO4", "space_group": "P4/nmm", "property": "quasiparticle band gap", "method": {"name": "G₀W₀ from r²SCAN with the DFT code's correction for the incomplete basis and the self-energy's off-diagonal terms, without phonons or spin–orbit coupling, but for the values that name the coupling", "program": "The DFT code, with the basis correction and the off-diagonal terms from", "known_error": "In our tests on 28 compounds of Ti, V or Cr, G₀W₀ from r²SCAN with the basis correction and the self-energy's diagonal alone missed 9 measured band gaps by 0.3 eV on average (by 6% in the median) and by 0.9 at worst, and was too wide in 7 and too narrow in 2. It lay from 0.27 eV below to 2.61 eV above the 19 measured optical gaps, which excitons can lower, and differed from them by 32% in the median. Spin–orbit coupling was included in 24 of those tests."}, "notes": ["For the gap with spin–orbit coupling, each band edge is moved as the coupling moves it in r²SCAN.", "Excitons absorb light below this gap: by some tens of meV in a covalent semiconductor, by up to several tenths of an eV in an oxide, and by 1 to 4 eV where molecular ions or separate groups, such as NO₂⁻ or VO₄³⁻, hold them.", "Coordinates of k are in the reciprocal axes of the conventional cell."], "values": {"band_gap_eV": 4.45, "gap_type": "indirect", "valence_top_at": "near k = (0.2, 0.04, 0.1)", "conduction_bottom_at": "Γ", "least_direct_gap_eV": 4.57, "least_direct_gap_at": "Γ", "numerical_error_eV": 0.26, "quasiparticle_weight_at_valence_top": 0.76, "quasiparticle_weight_at_conduction_bottom": 0.76, "gap_between_the_same_states_in_r²SCAN_eV": 2.9, "gap_between_the_same_states_with_bare_exchange_eV": 15.3, "band_gap_with_spin_orbit_eV": 4.45, "least_direct_gap_with_spin_orbit_eV": 4.55}, "measured": ["Measured: band gap 4.09 eV (powder)."], "structure": {"origin_choice": 2, "cell": {"a": 3.834, "c": 13.51}, "sites": [["K", "2c", 0.25, 0.25, 0.0928], ["La", "2c", 0.25, 0.25, 0.3947], ["Ti", "2c", 0.25, 0.25, 0.7592], ["O", "2c", 0.25, 0.25, 0.5688], ["O", "2c", 0.25, 0.25, 0.888], ["O", "4f", 0.75, 0.25, 0.2718]], "relaxed_in": "r²SCAN", "starting_structure": "a measured one from the Crystallography Open Database"}, "ground_state": {"method": "r²SCAN", "program": "dft", "energy_above_hull_meV_per_atom": 0, "band_gap_eV": 2.9, "magnetic_order": "none"}, "notes_on_the_results": {"notes": ["On 36 k-points, with the screening and the empty bands cut off at 100 eV, G₀W₀'s gap is an unconverged 4.53 eV between the two states that form the edges with the basis correction, but before the bands mix. Extrapolating the mesh, from 16 and 36 points, changes that by −0.02 eV. The DFT code's own correction for the incomplete basis, taken from two further runs on that finer mesh, one without it and one with it and with the program's own choice of bands and screening cutoff, changes it by −0.03 eV. The self-energy's off-diagonal terms, which let the bands mix, are from one more run on that mesh, with more bands, and change the gap by −0.02 eV. An edge lies between the mesh's points, where the correction is interpolated. The numerical error is about ±0.26 eV, mostly from the basis. The basis's share of that error isn't measured for this crystal, but is taken as 40% of the correction, and at least 0.25 eV. That of the mixing is taken as 1% of the gap.", "r²SCAN can mix the empty f levels of La with the d levels, which the off-diagonal terms can undo.", "The weights Z, the gaps between the same states and any remark on the bands' order are for the states before they mix.", "The compact d and f levels of La and Ti converge very slowly with the basis in GW, so where they form a band edge, the gap rests on the DFT code's correction for that basis, and may be off by a few tenths of an eV. Its accuracy isn't established for Ti, where the error may be larger.", "Spin–orbit coupling changes r²SCAN's gap by under 0.02 eV.", "The quasiparticle equation is linearised, but for the off-diagonal terms' effect, which is the difference between its roots with and without them. The weights Z are from the runs without the basis correction.", "The DFT code gives the quasiparticle levels and their correction for the basis, and our own scripts extrapolate them in k-points and interpolate them onto a denser mesh of k-points."]}, "run_times": {"this_property": ["G₀W₀@r²SCAN quasiparticle energies with their ground state, 2 runs (14 atoms, 507 bands, 100 eV screening cutoff): 33 s (16 k-points) and 63 s (36 k-points) on 4 vCPUs (AMD EPYC).", "r²SCAN single point with band energies, 2 runs (14 atoms, 50 k-points): 4 s (bands at 7 k-points) and 4 s (bands at 2 k-points) on 4 vCPUs (AMD EPYC).", "G₀W₀@r²SCAN quasiparticle energies without the basis correction, with their ground state (14 atoms, 36 k-points, 507 bands, 100 eV screening cutoff): 4.3 min on 4 vCPUs (Intel Xeon).", "G₀W₀@r²SCAN quasiparticle energies with the basis correction, with their ground state (14 atoms, 36 k-points, 362 bands, 100 eV screening cutoff): 3.6 min on 4 vCPUs (Intel Xeon).", "G₀W₀@r²SCAN quasiparticle energies with the basis correction and off-diagonal terms, with their ground state (14 atoms, 36 k-points, 445 bands, 100 eV screening cutoff): 3.5 min on 4 vCPUs (Intel Xeon).", "r²SCAN+SOC single point with band energies (14 atoms, 50 k-points, with a search for the band edges over many further k-points): 15 s on 16 vCPUs (AMD EPYC).", "Together these used 57 vCPU-minutes."]}}